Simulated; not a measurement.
{"formula": "Ac3ZnFe2O9", "space_group": "P-3m1", "property": "magnetic ground state among collinear orders", "method": {"name": "r²SCAN+U (U = 2.5 eV on Fe)", "program": "dft", "known_error": "On oxides and halides with a U in our tests, it told rightly whether a magnet has a net moment or is an antiferromagnet in 158 of 184, missed measured ordered moments by 0.3 μB on average, and gave an order to 10 of 11 that really have none."}, "notes": ["The moments are spins alone, and a site's is that within a sphere whose radius is about 0.4 of its atom's shortest bond.", "A label such as O1 counts that element's sites, in the structure's order.", "The values with spin–orbit coupling rest on a further run, with no atom moved and the spins started along c. All the others leave it out.", "The polarisation is averaged over about 0.1 eV."], "caution": "Some of these results are doubtful; see the notes after them.", "values": {"magnetic_order": "ferromagnetic", "kind_of_order_is_decided_in_this_method": true, "net_moment_μB_per_formula_unit": 9.0, "magnetisation_T": 0.56, "site_moments_μB": {"Fe": 3.74, "O1": 0.1, "O2": 0.08}, "spin_polarisation_at_fermi_level_percent": 100, "whole_band_gap_of_the_insulating_spin_eV": 2.59, "with_spin_orbit": {"sizes_of_spin_moments_μB": {"Fe": 3.74}, "net_spin_moment_μB_per_formula_unit": 8.99}, "without_it_on_the_same_k_points": {"sizes_of_spin_moments_μB": {"Fe": 3.74}, "net_spin_moment_μB_per_formula_unit": 9.0}, "list_of_orders": [{"order": "parallel spins", "energy_meV_per_magnetic_atom": 0}, {"order": "spins opposed in 1/6 of the Fe–Fe pairs at 3.98 Å and 1/3 at 5.59 Å", "energy_meV_per_magnetic_atom": 27}, {"order": "spins opposed in none of the Fe–Fe pairs at 3.98 Å and all at 5.59 Å", "energy_meV_per_magnetic_atom": 32}, {"order": "spins opposed in all of the Fe–Fe pairs at 3.98 Å and none at 5.59 Å", "energy_meV_per_magnetic_atom": 32}]}, "structure": {"cell": {"a": 5.613, "c": 6.88}, "sites": [["Zn", "1a", 0, 0, 0], ["Fe", "2d", "1/3", "2/3", 0.3315], ["Ac", "1b", 0, 0, 0.5], ["Ac", "2d", "1/3", "2/3", 0.8377], ["O", "3f", 0.5, 0, 0.5], ["O", "6i", 0.1698, 0.8302, 0.1714]], "relaxed_in": "r²SCAN+U (U = 2.5 eV on Fe)", "starting_structure": "a calculated one from the Alexandria database"}, "ground_state": {"method": "r²SCAN+U", "program": "dft", "energy_above_hull_meV_per_atom": 12}, "notes_on_the_results": {"notes": ["By their coarse meshes of k-points, the list's energies can be several meV off.", "The pairs that O bridges at over 140° are Fe–O–Fe at 3.98 Å (180°).", "This is the lowest state found from ten collinear starts. The list's distances and energies, per Fe, are from rougher runs with fewer k-points, on the structure relaxed from parallel spins. With the two compared states relaxed and with the full k-points, the best other state (spins opposed in all of the pairs at 3.98 Å and none at 5.59 Å) lies 17.9 meV per Fe higher. The list leaves out further states, from +53 up.", "The Fe ions lie on a symmetry axis and, by a rough count from the net moment, may have their d level partly filled, and no run started from a Jahn–Teller distortion that alternates from ion to ion. So r²SCAN+U could have missed a gap that needs such a distortion, or an order of the orbitals or charges.", "The electrons with a U may settle in several states, and this is the lowest that a search found in this cell.", "The ground state's Fermi level lies about 0.7 eV below a gap of about 0.7 eV, with 1 hole between them for every 15 atoms. It is a half-metal, with its gap in the minority spin.", "The crystal comes out as a metal with its U, which suits insulators: a U favours moments, and an order of charges or orbitals that would open a gap can be missed."]}}